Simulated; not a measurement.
{"formula": "BeF2", "space_group": "P4_12_12", "property": "orbital make-up of the electronic states", "method": {"name": "r²SCAN, with Löwdin's projections of the states", "program": "our DFT code", "known_error": "In our tests on 61 crystals, our DFT code and VASP agreed within 0.05 eV on a centre and 1 point on a share nine times in ten, but another choice of orbitals often changes a share by 10 to 60% of itself, and typically moves a centre by 0.1 eV, or by 0.3 for an early metal's d and 0.7 for a metal's p."}, "notes": ["Our DFT code projects the states on free atoms' orbitals, made orthogonal by Löwdin's method, and our own script averages over energy, so counts and shares are approximate.", "A shell's centre is the mean energy of the middle 80% of its filled states, over all its element's atoms, and its marks are the means around their 10% and 90% points. Its count includes its share of the bonds, so a formally empty shell has one too.", "What a shell has below the lowest energy that is counted, as in the 2s bands of N, O and F, is left out, so its count can be short.", "Energies are from the valence-band top, and states are counted down to −12 eV. A shell may have gaps between its marks, so its centre is a mean and needn't be a level. Weight in a distant band can pull a mark far out, and the centre too.", "The shares of the highest filled and the lowest empty state are means over any states that are degenerate with them. Those within 0.3 eV can differ, since a flatter band nearby can outweigh that state.", "The remaining notes are on the crystal's structure and ground state.", "The gap of a halide in r²SCAN is typically 25 to 35% too narrow, by our tests."], "caution": "Some of these results are doubtful; see the notes after them.", "values": {"filled_shells": {"F 2p": {"electrons_per_atom": 5.6, "centre_eV": -1.73, "lower_mark_eV": -4.0, "upper_mark_eV": -0.3}}, "shares_within_0.3_eV_of_the_valence_band_top_percent": {"F 2p": 99, "the rest": 1}, "shares_within_0.3_eV_of_the_conduction_band_bottom_percent": {"F 2p": 1, "the rest": 99}, "shares_of_the_highest_filled_state_percent": {"F 2p": 100}, "shares_of_the_lowest_empty_state_percent": {"the rest": 100}}, "structure": {"cell": {"a": 4.695, "c": 6.354}, "sites": [["Be", "4a", 0.1845, 0.1845, 0], ["F", "8b", 0.132, 0.7669, 0.4431]], "relaxed_in": "r²SCAN", "starting_structure": "a calculated one from the Materials Cloud three-dimensional crystals database, as copied in the data set Massive Atomic Diversity"}, "ground_state": {"method": "r²SCAN", "program": "our DFT code", "energy_above_hull_meV_per_atom": 6, "magnetic_order": "none"}, "notes_on_the_results": {"notes": ["The rest of the states lies in shells that aren't named, such as most elements' outer s, or in no orbital, as between the atoms. At the conduction-band bottom it is so large that the named shells are a poor description.", "The remaining notes are on the crystal's structure and ground state.", "The crystal lies 6 meV per atom above another structure of this formula, a measured one (COD 4324085) in space group P3_121."]}, "run_times": {"this_property": ["Our DFT code, r²SCAN single point with density of states (12 atoms, 144 k-points, 1,296-point k-mesh for the density of states): 11 s on 16 vCPUs (AMD EPYC)."]}}